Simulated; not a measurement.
{"formula": "C12H9Cl3N2Sn", "space_group": "P-1", "property": "relaxed structure and formation energy", "method": {"name": "r²SCAN+rVV10", "program": "dft", "known_error": "On molecular and organic crystals with hydrogen in our tests, none with a Hubbard U, it put 14 formation energies 0.1 eV per atom below their measured enthalpies, and made volumes 5% too small, on average. Its competing phases and elements may have used any of our builds. Put on one zero, their energies agreed within 0.13 meV per atom in nine of ten, but about one magnetic run in fifty ended in another state."}, "notes": ["The values with spin–orbit coupling rest on a further run, with no atom moved. All the others leave it out.", "The hull is built from a list of measured and predicted phases of these elements, in the same method. Most of those were relaxed by a learned potential and then loosely by DFT, which in a few left the potential's cell as it was.", "The formation energy leaves out zero-point energy, which matters with so much hydrogen.", "The cohesive energy is relative to free atoms, and not to free molecules.", "An organic compound can lie far above the hull and still keep, since its bonds change only over high barriers.", "The groups are judged by their atoms' distances, and leave out bonds to metals.", "A label such as N1 counts that element's sites, in the structure's order.", "Our list of phases has no other structure of this formula, so none was compared."], "caution": "Some of these results are doubtful; see the notes after them.", "structure": {"cell": {"a": 6.956, "b": 9.368, "c": 11.663, "alpha": 106.27, "beta": 102.86, "gamma": 102.61}, "sites": [["N", "2i", 0.2482, 0.4177, 0.4013], ["N", "2i", 0.2476, 0.5573, 0.4298], ["H", "2i", 0.2148, -0.0149, 0.095], ["H", "2i", 0.2147, 0.1208, 0.9396], ["H", "2i", 0.232, 0.1312, 0.3133], ["H", "2i", 0.2453, 0.4318, 0.611], ["H", "2i", 0.2451, 0.4005, 0.0024], ["H", "2i", 0.2578, 0.5742, 0.8282], ["H", "2i", 0.2469, 0.8459, 0.5201], ["H", "2i", 0.2575, 0.9861, 0.7346], ["H", "2i", 0.2642, 0.8497, 0.8903], ["Sn", "2i", 0.291, 0.6633, 0.2675], ["C", "2i", 0.2227, 0.1072, 0.1218], ["C", "2i", 0.2236, 0.1833, 0.0351], ["C", "2i", 0.2331, 0.1874, 0.2437], ["C", "2i", 0.239, 0.3418, 0.0701], ["C", "2i", 0.2442, 0.3447, 0.2778], ["C", "2i", 0.2492, 0.553, 0.6396], ["C", "2i", 0.2485, 0.631, 0.553], ["C", "2i", 0.2493, 0.4219, 0.1915], ["C", "2i", 0.2547, 0.6328, 0.7601], ["C", "2i", 0.2489, 0.7864, 0.5873], ["C", "2i", 0.2585, 0.7889, 0.7951], ["C", "2i", 0.2542, 0.8649, 0.7084], ["Cl", "2i", 0.0202, 0.7739, 0.2769], ["Cl", "2i", 0.3617, 0.7351, 0.0947], ["Cl", "2i", 0.3966, 0.1696, 0.5829]], "relaxed_in": "r²SCAN+rVV10", "before_relaxation": {"source": "a measured one from the Crystallography Open Database", "space_group": "P-1", "cell": {"a": 7.059, "b": 9.432, "c": 11.765, "alpha": 106.69, "beta": 102.64, "gamma": 101.15}, "sites": [["N", "2i", 0.2478, 0.4208, 0.4014], ["N", "2i", 0.25, 0.5608, 0.4291], ["H", "2i", 0.2164, 0.0064, 0.0976], ["H", "2i", 0.2176, 0.1306, 0.9547], ["H", "2i", 0.2304, 0.1397, 0.2998], ["H", "2i", 0.2443, 0.452, 0.6131], ["H", "2i", 0.2474, 0.393, 0.0137], ["H", "2i", 0.2513, 0.5829, 0.814], ["H", "2i", 0.2542, 0.8402, 0.5327], ["H", "2i", 0.2615, 0.9695, 0.734], ["H", "2i", 0.2639, 0.8412, 0.8749], ["Sn", "2i", 0.2916, 0.6627, 0.2639], ["C", "2i", 0.224, 0.1107, 0.1216], ["C", "2i", 0.2267, 0.1857, 0.0361], ["C", "2i", 0.2325, 0.1899, 0.2425], ["C", "2i", 0.2429, 0.343, 0.071], ["C", "2i", 0.2442, 0.3468, 0.2766], ["C", "2i", 0.2483, 0.5558, 0.6374], ["C", "2i", 0.2499, 0.6343, 0.5534], ["C", "2i", 0.2522, 0.4245, 0.192], ["C", "2i", 0.2527, 0.6342, 0.7574], ["C", "2i", 0.2543, 0.7887, 0.5893], ["C", "2i", 0.2592, 0.7889, 0.7938], ["C", "2i", 0.2588, 0.866, 0.7096], ["Cl", "2i", 0.0263, 0.7721, 0.2795], ["Cl", "2i", 0.3525, 0.7312, 0.0927], ["Cl", "2i", 0.4086, 0.1764, 0.5908]]}}, "values": {"formation_energy_eV_per_atom": -0.103, "energy_above_hull_meV_per_atom": 290, "cohesive_energy_eV_per_atom": 4.94, "band_gap_eV": 1.85, "gap_is_direct": false, "least_direct_gap_eV": 1.88, "density_g_per_cm3": 1.99, "volume_Å3_per_atom": 12.57, "magnetic_order": "none", "formation_energy_with_spin_orbit_eV_per_atom": -0.102, "band_gap_with_spin_orbit_eV": 1.85, "least_direct_gap_with_spin_orbit_eV": 1.88, "covalent_groups_of_non_metals_per_formula_unit": {"C12H9N2": 1}, "dimensions_of_bonding": 0, "is_polar": false, "nearest_neighbours_Å": {"H–C": 1.08, "N–N": 1.26, "C–C": 1.38, "Sn–C": 2.11, "Sn–Cl": 2.35}, "neighbours": {"N1": "1 N at 1.26 Å and 1 C at 1.40 Å (N–N–C 116°)", "N2": "1 N at 1.26 Å, 1 C at 1.41 Å (N–N–C 117°) and 1 Sn at 2.42 Å", "H1, H2, H3, H4, H5, H6, H7, H8 and H9": "1 C at 1.08 Å", "Sn": "1 C at 2.11 Å, 3 Cl (2 at 2.35 and 1 at 2.41 Å) and 1 N at 2.42 Å", "C1, C2, C3, C4, C6, C9, C10, C11 and C12": "1 H at 1.08 Å and 2 C at 1.38 to 1.40 Å (C–C–C 119 to 121°)", "C5 and C7": "2 C at 1.39 to 1.40 Å and 1 N at 1.40 to 1.41 Å", "C8": "2 C at 1.38 and 1.40 Å (120° apart) and 1 Sn at 2.11 Å", "Cl1, Cl2 and Cl3": "1 Sn at 2.35 to 2.41 Å"}, "lowest_mixture_of_other_formulas": [{"formula": "NH4Cl", "space_group": "P-43m", "share_of_atoms": 0.444, "formation_energy_eV_per_atom": -0.706, "structure_is_from": "the Materials Project"}, {"formula": "C", "share_of_atoms": 0.435}, {"formula": "SnCl2", "space_group": "Pnma", "share_of_atoms": 0.056, "formation_energy_eV_per_atom": -1.218, "structure_is_from": "the Materials Project"}, {"formula": "CH4", "space_group": "I-43m", "share_of_atoms": 0.046, "formation_energy_eV_per_atom": -0.258, "structure_is_from": "the Materials Project"}, {"formula": "Sn", "share_of_atoms": 0.018}], "energy_above_that_mixture_meV_per_atom": 290}, "measured": ["Measured at 100 K: a = 7.059 Å, b = 9.432 Å, c = 11.765 Å, α = 106.69°, β = 102.64° and γ = 101.15° (Chandrasekhar et al., Organometallics, 2013; COD 4089521). The relaxed volume is 3.6% smaller. In the measured cell, the relaxed fractional coordinates put every atom but H within 0.11 Å of its measured place, and every H within 0.21 Å. A measured place of H is often rough, above all where it was found with X-rays, which hardly see H and put it too near the atom that it is bonded to."], "notes_on_the_results": {"notes": ["DFT reaches this structure both by itself and after a learned potential has taken the relaxation's first steps. No distortion of lower symmetry was looked for, except any that an order of spins or orbitals brings, so the crystal may be unstable against one.", "The strongest bonds, judged by their lengths, form separate SnC₁₂N₂H₉Cl₃ groups, and the shortest contact between those is H–H at 2.49 Å. Between atoms other than H it is N–C at 3.22 Å.", "The formation energy is relative to N₂ molecules, H₂ molecules, grey Sn, graphite and Cl₂ molecules.", "No moments survive from a start with parallel spins.", "The band gap is indirect, from the zone-boundary point k = (0.5, −0.5, 0) to Γ. The least direct gap lies at the zone-boundary point k = (0.5, 0, −0.5). Here k is in the reciprocal axes of the conventional cell.", "In our tests on crystals of molecules, so narrow a gap in r²SCAN+rVV10 was typically 25 to 40% narrower than HSE06's, which may itself be too narrow."]}, "run_times": {"relaxation_and_ground_state": ["The learned potential PET-MAD, first guess at the structure, which DFT may not use (54 atoms): 39 s on 4 vCPUs (Intel Xeon).", "r²SCAN+rVV10 single point, 3 runs (54 atoms): from 6 s (12 k-points) to 18 s (18 k-points, spin-polarised) on 16 vCPUs, summing to 35 s.", "r²SCAN+rVV10 relaxation, 4 runs (54 atoms): from 10 s (18 k-points, 2 steps) to 34 s (18 k-points, 12 steps) on 16 vCPUs (AMD EPYC), summing to 92 s.", "r²SCAN+rVV10 single point with band energies, 2 runs (54 atoms, 18 k-points): 15 s (bands at 37 k-points) and 47 s (bands at 83 k-points) on 16 vCPUs.", "r²SCAN+rVV10+SOC single point with band energies (54 atoms, 12 k-points, bands at 13 k-points): 40 s on 16 vCPUs (Intel Xeon).", "Together these used 64 vCPU-minutes."]}}